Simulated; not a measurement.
{"formula": "Sc6SbO12", "space_group": "R-3", "property": "electric field gradients and quadrupole couplings", "method": {"name": "r²SCAN", "program": "dft", "known_error": "In our tests on 74 crystals, none a known magnet or with a U, 83 quadrupole couplings lay typically 10% from the measured ones, but small ones can be far off, and in four salts with nearly degenerate d orbitals Fe's Mössbauer splittings were mostly 1.6 to 3 times too large."}, "notes": ["The gradients are for atoms at rest. Vzz is the tensor's principal value of largest size. A coupling is the size of eQVzz/h, for the isotope's tabulated quadrupole moment Q (Stone, IAEA, INDC(NDS)-0833, 2021). A site's number counts its element's sites in the structure's order.", "Spin–orbit coupling is left out, which can move the gradients at and beside Sb. In our tests it moved some heavy elements' by next to nothing, and Bi's in Bi₂Se₃ by over half.", "The gradients are those of the magnetic state, whose order, uneven filling of the orbitals or slight distortion can give a site a gradient or an asymmetry that the structure's symmetry forbids. Where it makes a site's atoms differ, the largest is given. An NQR line leaves out the hyperfine field of that order, which would split it.", "The remaining notes are on the crystal's structure and ground state.", "Without a U, r²SCAN can turn an insulating oxide or halide with moments into a metal.", "r²SCAN can give a metal moments that are too large, or that the real one lacks, and can choose the wrong order."], "caution": "Some of these results are doubtful; see the notes after them.", "structure": {"cell": {"a": 9.279, "c": 8.709}, "sites": [["Sc", "18f", 0.0391, 0.2532, 0.6453], ["Sb", "3a", 0, 0, 0], ["O", "18f", 0.03, 0.1958, 0.8831], ["O", "18f", 0.0283, 0.2156, 0.3951]], "relaxed_in": "r²SCAN", "starting_structure": "a calculated one from the Alexandria database"}, "values": {"sites": {"Sc": {"Vzz_1e21_V_per_m2": -3.47, "asymmetry": 0.91, "isotope": "45Sc", "quadrupole_coupling_size_MHz": 18.5, "highest_NQR_line_MHz": 3.6}, "Sb": {"Vzz_1e21_V_per_m2": 5.86, "asymmetry": 0.0, "Vzz_axis": "along c", "isotope": "121Sb", "quadrupole_coupling_size_MHz": 76.9, "highest_NQR_line_MHz": 23.1}, "O1": {"Vzz_1e21_V_per_m2": 6.46, "asymmetry": 0.21, "isotope": "17O", "quadrupole_coupling_size_MHz": 4.0, "highest_NQR_line_MHz": 1.19}, "O2": {"Vzz_1e21_V_per_m2": -1.45, "asymmetry": 0.81, "isotope": "17O", "quadrupole_coupling_size_MHz": 0.898, "highest_NQR_line_MHz": 0.245}}}, "ground_state": {"method": "r²SCAN", "program": "dft", "energy_above_hull_meV_per_atom": 52, "magnetic_order": "ferromagnetic", "kind_of_order_is_decided_in_this_method": false}, "notes_on_the_results": {"notes": ["By Löwdin's projections, Sb's p orbital along the axis of Vzz holds 0.59 electrons, and the two across it 0.60 each on average. These counts move charge from anions to cations, so they compare only between sites with like neighbours, and to about 0.03 electron. In our tests an imbalance of under 0.2 electron followed the gradient poorly.", "At Sc, O1 and O2, a coarser mesh of k-points may change the gradient by up to a quarter, or by 0.04 × 10²¹ V/m² where it is small.", "Where the asymmetry is near 1, Vzz's sign and axis say little.", "The remaining notes are on the crystal's structure and ground state.", "The magnetic order is undecided, since no order with opposed spins was tried.", "The ground state's Fermi level lies about 0.2 eV below a gap of about 4.3 eV, with 1 hole between them for every 19 atoms."]}, "run_times": {"this_property": ["r²SCAN single point with electric field gradients, 2 runs (19 atoms, spin-polarised): 39 s (8×8×8 k-mesh) and 71 s (1,024 k-points) on 16 vCPUs (AMD EPYC).", "r²SCAN single point (19 atoms, 8×8×8 k-mesh, spin-polarised): 46 s on 16 vCPUs (AMD EPYC).", "Together these used 42 vCPU-minutes."]}}